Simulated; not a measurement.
{"formula": "NiAg2Au8", "space_group": "C2/m", "property": "Bader charges", "method": {"name": "r²SCAN, with Bader's analysis of the density", "program": "our DFT code", "known_error": "In our tests on over 100 crystals, our DFT code's and VASP's mean charges of an element differed by 0.01 e in the median, and by about 0.3 e at most, in perchlorates, where our DFT code's match a calculation with all the electrons."}, "notes": ["A Bader charge is not an oxidation state: in a salt it's usually smaller, and in an alloy it also counts how the atoms share the space.", "Our own script averages the atoms' charges, and gives any maximum of the density on a bond between two like atoms of a non-metal or metalloid to those atoms.", "Electrons between the atoms, as in an electride, count as an atom's unless the density has a maximum there.", "The values leave out spin–orbit coupling."], "caution": "The crystal's structure or ground state is in some doubt; see the notes after the results.", "values": {"mean_charges_e": {"Ni": 0.4, "Ag": 0.26, "Au": -0.12}, "mean_basin_volumes_Å3": {"Ni": 11.6, "Ag": 15.3, "Au": 17.9}}, "structure": {"cell": {"a": 14.672, "b": 4.08, "c": 6.415, "beta": 104.98}, "sites": [["Ni", "2a", 0, 0, 0], ["Ag", "4i", 0.275, 0, 0.3648], ["Au", "4i", 0.0892, 0, 0.4404], ["Au", "4i", 0.1774, 0, 0.908], ["Au", "4i", 0.3653, 0, 0.8242], ["Au", "4i", 0.4567, 0, 0.2654]], "relaxed_in": "r²SCAN", "starting_structure": "a calculated one from the Alexandria database"}, "ground_state": {"method": "r²SCAN", "program": "our DFT code", "energy_above_hull_meV_per_atom": 47, "magnetic_order": "antiferromagnetic", "kind_of_order_is_decided_in_this_method": false}, "notes_on_the_results": {"notes": ["The remaining notes are on the crystal's structure and ground state.", "The magnetic order is undecided, since the lowest states are too close to rank with confidence. Only some starts reach its moments, and DFT often gives such a metal moments that the real one lacks, so this one's may not be real."]}, "run_times": {"this_property": ["Our DFT code, r²SCAN single point with Bader charges (22 atoms, 288 k-points, spin-polarised): 7.8 min on 16 vCPUs (Intel Xeon)."]}}